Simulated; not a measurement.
{"formula": "Sr3ZnTa2O9", "space_group": "P-3m1", "property": "electronic permittivity and Born charges", "method": {"name": "HSE06 perturbation theory, with the ions held, on the structure from r²SCAN", "program": "dft", "known_error": "In our tests of HSE06 on 19 crystals without moments, the electronic permittivity was typically 2% from the measured one, and at worst 35% too low."}, "notes": ["Those differ slightly, which adds to the error of any difference between the runs, and can by itself fail a check.", "The indices and the reflectance, at normal incidence, hold well below the gap and above the vibrations, and the polarisability is by Clausius and Mossotti's relation. A single permittivity is a mean over directions, and the single index and the reflectance follow from the mean electronic permittivity. The principal indices are listed lowest first, and the birefringence is their spread.", "Tensors have x along a and y in the plane of a and b, and a Born tensor is that of the atom at its site's listed position, with a row for each direction of the field. An element's sites are numbered in the structure's order.", "The values leave out spin–orbit coupling.", "The remaining notes are on the crystal's structure and ground state.", "In a wide-gap oxide of Ti, V, Nb, Ta, Mo or W, the gap in r²SCAN is typically 0 to 15% below the measured edge of absorption, by our tests.", "With spin–orbit coupling a gap in r²SCAN is usually too narrow, so it needn't be nearer the real one than the gap without."], "caution": "Some of these results are doubtful; see the notes after them.", "values": {"electronic_permittivity": 3.99, "refractive_index": 2.0, "principal_refractive_indices": [1.988, 2.003, 2.003], "birefringence": 0.015, "reflectance_below_the_gap": 0.111, "electronic_polarisability_Å3_per_formula_unit": 23.1, "electronic_permittivity_tensor": [[4.01, 0, 0], [0, 4.01, 0], [0, 0, 3.95]], "born_charges_e": [{"site": "Sr1", "mean": 2.55, "tensor": [[2.75, 0, 0], [0, 2.75, 0], [0, 0, 2.16]]}, {"site": "Sr2", "mean": 2.58, "tensor": [[2.49, 0, 0], [0, 2.49, 0], [0, 0, 2.78]]}, {"site": "Zn", "mean": 2.9, "tensor": [[2.86, 0, 0], [0, 2.86, 0], [0, 0, 2.98]]}, {"site": "Ta", "mean": 6.46, "tensor": [[6.6, 0, 0], [0, 6.6, 0], [0, 0, 6.2]]}, {"site": "O1", "mean": -2.83, "tensor": [[-1.74, 0, 0], [0, -3.96, -1.69], [0, -1.46, -2.78]]}, {"site": "O2", "mean": -2.51, "tensor": [[-2.89, 0.61, -0.77], [0.61, -2.19, 0.44], [-0.81, 0.47, -2.46]]}]}, "structure": {"cell": {"a": 5.667, "c": 6.979}, "sites": [["Sr", "1a", 0, 0, 0], ["Sr", "2d", "1/3", "2/3", 0.3399], ["Zn", "1b", 0, 0, 0.5], ["Ta", "2d", "1/3", "2/3", 0.8228], ["O", "3e", 0.5, 0, 0], ["O", "6i", 0.1699, 0.8301, 0.6738]], "relaxed_in": "r²SCAN", "starting_structure": "a calculated one from the Materials Project"}, "ground_state": {"method": "r²SCAN", "program": "dft", "energy_above_hull_meV_per_atom": 0, "magnetic_order": "none"}, "notes_on_the_results": {"notes": ["The field's k-mesh was a little too coarse. So HSE06's response is corrected by two thirds of the change that r²SCAN shows from that mesh to a converged one, since HSE06's electronic permittivity changed by about that share in our tests. Uncorrected, the mean electronic permittivity is 3.97.", "The structure's stability wasn't tested in HSE06. In r²SCAN a vibration at Γ is imaginary, at 70i cm⁻¹."]}, "run_times": {"this_property": ["HSE06 single point (15 atoms, 18 k-points): 9 s on 16 vCPUs (AMD EPYC).", "HSE06 DFPT permittivity and Born charges with their ground state (15 atoms, 18 k-points): 2.3 min on 16 vCPUs (AMD EPYC).", "r²SCAN DFPT permittivity and Born charges with their ground state (15 atoms, 18 k-points): 35 s on 4 vCPUs (AMD EPYC).", "r²SCAN DFPT permittivity and Born charges with their ground state (15 atoms, 4×4×4 k-mesh, 4×4×4 k-mesh for the density and further k-points of its own for the field's response): 10 s on 16 vCPUs (AMD EPYC).", "Together these used 45 vCPU-minutes."]}}